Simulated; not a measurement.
{"formula": "Sr(ClO4)2·4H2O", "space_group": "P-1", "property": "Seebeck coefficient against doping and temperature", "of": {"carriers": "electrons"}, "method": {"name": "Boltzmann equation at a constant relaxation time, on HSE06's bands with spin–orbit coupling, as our own script fitted them to its levels and r²SCAN's", "program": "The DFT code and BoltzTraP2 26.3.1", "known_error": "In our only tests with gaps over 1 eV in r²SCAN, on three oxides and TiCoSb, whose gaps reach 2.2 eV, it fell short of all 14 measured coefficients, typically by a third. Our checks add no k-points between the lines that a note describes, so a value can occasionally be off by several times what they show, above all where many bands cross near an edge, as in a supercell."}, "notes": ["Each mass is that of one parabolic band with as many electrons and the same conductivity or Seebeck coefficient.", "The values without an axis are for grains of all orientations side by side. In so low a symmetry the axes are the conductivity's principal ones, which are found anew at each doping and temperature.", "While one sign of carrier conducts, the coefficient depends on how the relaxation time changes with energy, and not on its length. The second set of values has scattering in proportion to the density of states, which in doped crystals missed measurements by more, nearly always falling short, and sometimes had the wrong sign.", "The highest power factor is sought among the dopings of 10¹⁷ to 10²¹ per cm³ that give the coefficient the carriers' own sign, and leave the Fermi level within 0.5 eV of the gap.", "Doping only moves the Fermi level in the static crystal's bands, which is crude at 10²¹ per cm³. Phonon drag and polarons are left out, and whether the crystal can be so doped or so heated isn't calculated.", "The remaining notes are on the crystal's structure and ground state.", "The gap in r²SCAN+rVV10 is typically 20 to 30% too narrow, by our tests."], "caution": "Some of these results are doubtful; see the notes after them.", "structure": {"cell": {"a": 7.034, "b": 7.36, "c": 9.736, "alpha": 87.54, "beta": 86.65, "gamma": 72.6}, "sites": [["Sr", "2i", 0.0423, 0.428, 0.226], ["H", "2i", 0.0817, 0.2169, 0.9696], ["H", "2i", 0.1503, 0.7315, 0.0271], ["H", "2i", 0.2305, 0.6694, 0.5197], ["H", "2i", 0.2468, 0.4527, 0.5117], ["H", "2i", 0.2704, 0.1425, 0.4686], ["H", "2i", 0.3463, 0.0417, 0.122], ["H", "2i", 0.4312, 0.2008, 0.3798], ["H", "2i", 0.4467, 0.1905, 0.0624], ["Cl", "2i", 0.1375, 0.0171, 0.7146], ["Cl", "2i", 0.4729, 0.6615, 0.2051], ["O", "2i", 0.0136, 0.0803, 0.2731], ["O", "2i", 0.0405, 0.6788, 0.0166], ["O", "2i", 0.0431, 0.2167, 0.682], ["O", "2i", 0.1859, 0.5685, 0.5636], ["O", "2i", 0.2386, 0.9962, 0.8416], ["O", "2i", 0.2924, 0.2466, 0.4116], ["O", "2i", 0.2797, 0.9365, 0.6021], ["O", "2i", 0.3235, 0.177, 0.1044], ["O", "2i", 0.3237, 0.42, 0.8464], ["O", "2i", 0.3822, 0.5102, 0.232], ["O", "2i", 0.3654, 0.7879, 0.0953], ["O", "2i", 0.4625, 0.7683, 0.326]], "relaxed_in": "r²SCAN+rVV10", "starting_structure": "a calculated one from the Materials Project"}, "values": {"net_doping_per_cm3": [1e+18, 1e+19, 1e+20, 1e+21], "seebeck_coefficient_microvolt_per_K": {"300 K": [-416, -224, -75, null], "600 K": [-507, -311, -134, null], "900 K": [-560, -363, -177, null]}, "seebeck_coefficient_with_scattering_by_density_of_states_microvolt_per_K": {"300 K": [-370, -182, -50, null], "600 K": [-459, -265, -96, null], "900 K": [-511, -314, -133, null]}, "seebeck_coefficient_by_axis_microvolt_per_K": {"best conducting": {"300 K": [-416, -225, -75, null], "600 K": [-507, -311, -134, null], "900 K": [-561, -364, -178, null]}, "second": {"300 K": [-416, -224, -75, null], "600 K": [-506, -310, -133, null], "900 K": [-560, -363, -177, null]}, "third": {"300 K": [-416, -224, -75, null], "600 K": [-506, -310, -133, null], "900 K": [-559, -362, -176, null]}}, "conductivity_over_relaxation_time_1e18_per_ohm_m_s": {"300 K": [0.051, 0.5, 4.9, null], "600 K": [0.049, 0.49, 4.8, null], "900 K": [0.048, 0.48, 4.7, null]}, "conductivity_over_relaxation_time_by_axis_1e18_per_ohm_m_s": {"best conducting": {"300 K": [0.054, 0.53, 5.2, null], "600 K": [0.052, 0.52, 5.1, null], "900 K": [0.051, 0.51, 5.0, null]}, "second": {"300 K": [0.05, 0.5, 4.8, null], "600 K": [0.049, 0.49, 4.7, null], "900 K": [0.047, 0.47, 4.6, null]}, "third": {"300 K": [0.048, 0.48, 4.6, null], "600 K": [0.046, 0.46, 4.5, null], "900 K": [0.045, 0.45, 4.4, null]}}, "fermi_level_above_the_conduction_band_bottom_eV": {"300 K": [-0.06, 0.01, 0.14, null], "600 K": [-0.17, -0.05, 0.12, null], "900 K": [-0.31, -0.13, 0.09, null]}, "conductivity_mass_in_electron_masses": {"300 K": [0.56, 0.56, 0.58, null], "600 K": [0.57, 0.57, 0.59, null], "900 K": [0.59, 0.59, 0.6, null]}, "seebeck_mass_in_electron_masses": {"300 K": [0.55, 0.55, 0.56, null], "600 K": [0.55, 0.55, 0.56, null], "900 K": [0.56, 0.56, 0.56, null]}, "highest_power_factor_over_relaxation_time_1e10_W_per_m_K2_s": {"300 K": 3.1, "600 K": 8.5, "900 K": 15}, "doping_at_that_power_factor_per_cm3": {"300 K": 4e+19, "600 K": 1e+20, "900 K": 2e+20}, "seebeck_coefficient_at_that_power_factor_microvolt_per_K": {"300 K": -132, "600 K": -134, "900 K": -136}, "gap_of_these_bands_eV": 7.77}, "ground_state": {"method": "r²SCAN+rVV10", "program": "dft", "energy_above_hull_meV_per_atom": 33, "magnetic_order": "none"}, "notes_on_the_results": {"notes": ["The bands are r²SCAN's, corrected by a fit to HSE06's own levels at 36 k-points. Near the edges the fit misses a point that is left out of it by about 4 meV, on average.", "The bands have a gap of 7.77 eV, against a gap of 6.46 eV in r²SCAN with spin–orbit coupling.", "Within 0.3 eV of their bottom, the conduction bands have minima at Γ (one valley).", "The sums count the calculated bands' states within 1.2 eV of the band edges, with BoltzTraP2's limit on the Fermi function's argument (fd._FD_XMAX) set to 60. For the second set, our script finds the mean squared velocity at each energy in bins of 0.005 meV, on up to eight randomly shifted k-meshes.", "BoltzTraP2 interpolated the bands from 506 k-points that symmetry leaves distinct, and misses further points near the edges by about 1 meV. The crystal's lattice planes lie up to 9.7 Å apart, so each k-point near a band edge was put on a line of 12 across the zone, at right angles to those planes. As a check, the sums were repeated with lines of half as many, and with a Fourier series that is smoother from one line to the next, each time with other random shifts. That changes the given tables of Seebeck coefficients and conductivities by 5% or less, with a coefficient's size taken as at least 86 μV/K and at most 500.", "A null Seebeck coefficient at one doping is where the Fermi level would lie over 0.5 eV beyond the gap, which wasn't calculated."]}, "run_times": {"this_property": ["r²SCAN single point, 2 runs (46 atoms): 10 s (24 k-points) and 23 s (90 k-points) on 16 vCPUs (AMD EPYC).", "r²SCAN single point with band energies, 2 runs (46 atoms, 24 k-points): 14 s (bands at 29 k-points) and 25 s (bands at 110 k-points) on 16 vCPUs (AMD EPYC).", "r²SCAN+SOC single point with band energies, 6 runs (46 atoms, 24 k-points): from 16 s (bands at 11 k-points) to 3.0 min (bands at 51 k-points) on 16 vCPUs, summing to 7.7 min.", "Gaussian-process model of a hybrid's correction to the bands, 3 runs: 1 to 2 s each on 4 vCPUs (Intel Xeon), summing to 4 s.", "HSE06+SOC single point with band energies, 4 runs (46 atoms, 8 k-points, light settings): from 1.7 min (bands at 9 k-points) to 2.6 min (bands at 6 k-points) on 32 vCPUs, summing to 8.8 min.", "r²SCAN+SOC single point with band energies, 5 runs (46 atoms, 24 k-points): from 85 s (bands at 70 k-points) to 6.7 min (bands at 71 k-points) on 16 vCPUs (Intel Xeon), summing to 17 min.", "BoltzTraP2, band interpolation and Boltzmann transport, 3 runs (46 atoms, 22 bands): from 17 s to 21 s (both of those: 506 irreducible k-points) on 4 vCPUs (AMD EPYC), summing to 58 s.", "BoltzTraP2, band interpolation and search for valleys (46 atoms, 22 bands, 160 irreducible k-points): 3 s on 4 vCPUs (AMD EPYC).", "Together these used 12 vCPU-hours."]}}